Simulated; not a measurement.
{"formula": "YAg3Al", "space_group": "P2_1/m", "property": "plasma frequency and Fermi velocity", "method": {"name": "r²SCAN", "program": "The DFT code and BoltzTraP2 26.3.1", "known_error": "In our tests on 28 metals, its plasma frequencies missed the measured ones by 13% in the median and were mostly too high, most of all in the magnets Fe and FeSn, at 1.7 and 2.6 times the measured."}, "notes": ["BoltzTraP2 interpolated the bands from 2168 irreducible k-points. The sums over the Fermi surface are at 300 K, without spin–orbit coupling. The plasma frequency is Drude's, unscreened. All electrons are taken to have one mean free path λ, which isn't calculated. Correlations that make electrons heavier are left out."], "values": {"plasma_frequency_eV": 4.01, "rms_fermi_velocity_1e5_m_per_s": 5.63, "resistivity_times_mean_free_path_1e-16_ohm_m2": 18.3, "lowest_plasma_frequency_eV": 3.05, "highest_plasma_frequency_eV": 4.7, "resistivity_times_mean_free_path_along_best_axis_1e-16_ohm_m2": 14.2, "resistivity_times_mean_free_path_along_worst_axis_1e-16_ohm_m2": 29.1}, "structure": {"cell": {"a": 6.236, "b": 4.567, "c": 7.221, "beta": 107.89}, "sites": [["Y", "2e", 0.1861, 0.25, 0.2008], ["Ag", "2e", 0.1371, 0.25, 0.7598], ["Ag", "2e", 0.4987, 0.25, 0.6219], ["Ag", "2e", 0.6407, 0.25, 0.0375], ["Al", "2e", 0.8013, 0.25, 0.4349]], "relaxed_in": "r²SCAN", "starting_structure": "a calculated one from the Alexandria database"}, "ground_state": {"method": "r²SCAN", "program": "dft", "energy_above_hull_meV_per_atom": 78, "magnetic_order": "none"}, "notes_on_the_results": {"notes": ["The plasma frequency is 4.70 eV along b, 4.12 at 15° from [10−1] and 3.05 at 6° from [101], with a root mean square of 4.01. On their own k-mesh, these sums have 0.38 states per eV and atom at the Fermi level.", "The resistivity times λ is 14.2 × 10⁻¹⁶ Ω m² along b, 16.8 at 11° from [10−1] and 29.1 at 2° from [101], with a harmonic mean of 18.3."]}, "run_times": {"this_property": ["r²SCAN single point with band energies, 8 runs (10 atoms, 240 k-points): from 6 s (bands at 112 k-points) to 31 s (bands at 792 k-points) on 16 vCPUs, summing to 2.4 min.", "BoltzTraP2, band interpolation and Boltzmann transport, 4 runs (10 atoms, 6 bands): from 4 s (112 irreducible k-points) to 26 s (2,168 irreducible k-points) on 4 vCPUs (AMD EPYC), summing to 41 s.", "Together these used 42 vCPU-minutes."]}}